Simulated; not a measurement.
{"formula": "NiRuIr", "space_group": "Ama2", "property": "Mössbauer parameters", "of": {"nucleus": "99Ru"}, "method": {"name": "r²SCAN", "program": "dft", "known_error": "In our tests its isomer shifts missed 11 measured ones by 0.06 mm/s on average, of a range of 1.9."}, "notes": ["The parameters are for atoms at rest. Velocities are for the γ ray of 89.4 keV. The coupling is eQVzz, for the excited level's tabulated quadrupole moment Q of +231 mb (Stone, IAEA, INDC(NDS)-0833, 2021).", "The isomer shift is against Ru metal, from the density at the nucleus by a straight line that is fitted to the measured shifts of 11 sites. Four of those are complex ions, which we calculated in salts of our own choice. We haven't compared this nucleus's calculated couplings with measured ones.", "Spin–orbit coupling is left out, which can move the gradients at and beside Ir. In our tests it moved some heavy elements' by next to nothing, and Bi's in Bi₂Se₃ by over half."], "structure": {"cell": {"a": 4.287, "b": 4.529, "c": 7.9}, "sites": [["Ni", "4b", 0.25, 0.1708, 0], ["Ru", "4b", 0.25, 0.1748, 0.3386], ["Ir", "4b", 0.25, 0.1763, 0.6636]], "relaxed_in": "r²SCAN", "starting_structure": "a calculated one from the Alexandria database"}, "values": {"sites": {"Ru": {"isomer_shift_mm_per_s": -0.06, "quadrupole_coupling_mm_per_s": -0.15, "Vzz_1e21_V_per_m2": -1.95, "asymmetry": 0.55, "Vzz_axis": "along a"}}}, "ground_state": {"method": "r²SCAN", "program": "dft", "energy_above_hull_meV_per_atom": 66, "magnetic_order": "none"}, "notes_on_the_results": {"notes": ["By Löwdin's projections, Ru's d orbitals hold 7.25 electrons, and dxy + dx²−y² − (dxz + dyz)/2 − dz² is −0.04, with z along the axis of Vzz. These counts move charge from anions to cations, so they compare only between sites with like neighbours, and to about 0.03 electron. A positive imbalance makes Vzz more positive, but uneven p orbitals, which aren't counted, often outweigh it."]}, "run_times": {"this_property": ["r²SCAN single point with electric field gradients (6 atoms, 5,184 k-points): 26 s on 16 vCPUs (Intel Xeon).", "r²SCAN single point with electric field gradients (6 atoms, 2,376 k-points): 1.9 min on 4 vCPUs (Intel Xeon).", "r²SCAN single point (6 atoms, 1,152 k-points): 75 s on 4 vCPUs (Intel Xeon).", "Together these used 19 vCPU-minutes."]}}